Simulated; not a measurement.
{"formula": "Ba2Ag3InGa4", "space_group": "P-4m2", "property": "electric field gradients and quadrupole couplings", "method": {"name": "r²SCAN", "program": "dft", "known_error": "In our tests on 74 crystals, 83 quadrupole couplings of various elements lay typically 10% from the measured ones, and within 25% four times in five, though small ones can be far off."}, "notes": ["The gradients are for atoms at rest. Vzz is the tensor's principal value of largest size. A coupling is the size of eQVzz/h, for the isotope's tabulated quadrupole moment Q (Stone, IAEA, INDC(NDS)-0833, 2021). A site's number counts its element's sites in the structure's order.", "Spin–orbit coupling is left out, which can move the gradients at and beside In. In our tests it moved some heavy elements' by next to nothing, and Bi's in Bi₂Se₃ by over half."], "caution": "Some of these results are doubtful; see the notes after them.", "values": {"sites": {"Ba": {"Vzz_1e21_V_per_m2": 3.42, "asymmetry": 0.46, "isotope": "137Ba", "quadrupole_coupling_size_MHz": 19.5, "highest_NQR_line_MHz": 10.1}, "Ag1": {"Vzz_1e21_V_per_m2": null}, "Ag2": {"Vzz_1e21_V_per_m2": -1.81, "asymmetry": 0.38}, "In": {"Vzz_1e21_V_per_m2": -5.26, "asymmetry": 0.0, "isotope": "115In", "quadrupole_coupling_size_MHz": 98.3, "highest_NQR_line_MHz": 16.4}, "Ga1": {"Vzz_1e21_V_per_m2": -3.61, "asymmetry": 0.0, "Vzz_axis": "along c", "isotope": "69Ga", "quadrupole_coupling_size_MHz": 14.9, "highest_NQR_line_MHz": 7.46}, "Ga2": {"Vzz_1e21_V_per_m2": -3.22, "asymmetry": 0.0, "Vzz_axis": "along c", "isotope": "69Ga", "quadrupole_coupling_size_MHz": 13.3, "highest_NQR_line_MHz": 6.65}, "Ga3": {"Vzz_1e21_V_per_m2": 2.02, "asymmetry": 0.96, "Vzz_axis": "at right angles to c", "isotope": "69Ga", "quadrupole_coupling_size_MHz": 8.37, "highest_NQR_line_MHz": 4.78}}}, "structure": {"cell": {"a": 4.613, "c": 11.266}, "sites": [["Ba", "2g", 0, 0.5, 0.2561], ["Ag", "1a", 0, 0, 0], ["Ag", "2g", 0, 0.5, 0.6229], ["In", "1b", 0.5, 0.5, 0], ["Ga", "1c", 0.5, 0.5, 0.5], ["Ga", "1d", 0, 0, 0.5], ["Ga", "2g", 0, 0.5, 0.8617]], "relaxed_in": "r²SCAN", "starting_structure": "a calculated one from the Alexandria database"}, "ground_state": {"method": "r²SCAN", "program": "dft", "energy_above_hull_meV_per_atom": 49, "magnetic_order": "none"}, "notes_on_the_results": {"notes": ["In 10²¹ V/m², Vzz comes out as −0.06 (asymmetry 0.00) at Ag1. That isn't given as a value, since it changes much with the k-points.", "By Löwdin's projections, Ga1's p orbital along the axis of Vzz holds 0.81 electrons, and the two across it 0.70 each on average; Ga2's p orbital along the axis of Vzz holds 0.80 electrons, and the two across it 0.70 each on average; Ga3's p orbital along the axis of Vzz holds 0.78 electrons, and the two across it 0.77 each on average. These counts move charge from anions to cations, so they compare only between sites with like neighbours, and to about 0.03 electron. In our tests an imbalance of under 0.2 electron followed the gradient poorly.", "At Ba, Ag2 and In, a coarser mesh of k-points may change the gradient by up to a quarter, or by 0.04 × 10²¹ V/m² where it is small.", "Where the asymmetry is near 1, Vzz's sign and axis say little."]}, "run_times": {"this_property": ["r²SCAN single point with electric field gradients (10 atoms, 1,620 k-points): 38 s on 16 vCPUs (AMD EPYC).", "r²SCAN single point with electric field gradients (10 atoms, 768 k-points): 71 s on 4 vCPUs (Intel Xeon).", "r²SCAN single point (10 atoms, 384 k-points): 50 s on 4 vCPUs (Intel Xeon).", "Together these used 18 vCPU-minutes."]}}